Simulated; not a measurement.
{"formula": "Cs2MnCl5", "space_group": "I4mm", "property": "effective masses", "method": {"name": "r²SCAN+U+rVV10 without spin–orbit coupling or phonons, as the bare bands' conductivity masses, averaged over each edge's carriers at 300 K", "program": "The DFT code and BoltzTraP2 26.3.1"}, "notes": ["A carrier's mass is the harmonic mean over directions.", "The distance to the next band is the least at one k-point, among the states within 0.1 eV of the edge.", "A density-of-states mass is that of one band with both spins which would hold as many carriers.", "The moments are held in their order, which a real crystal may have lost at 300 K. Another order, even of nearly the same energy, can halve or double a heavy mass.", "Values are capped at 50 mₑ. A heavier mass is only rough, and the interpolation's noise can make it far too light.", "These masses can depend strongly on the U, and with the same U two codes differed by a quarter in one of our tests. Real carriers in such a crystal may hop as small polarons, which are left out.", "Coordinates of k are in the reciprocal axes of the conventional cell.", "The remaining notes are on the crystal's structure and ground state.", "In our tests on five chlorides and bromides, the gap in r²SCAN with a U was up to 1.5 eV too narrow.", "r²SCAN+U+rVV10 can choose the wrong magnetic order, or give one to a crystal that really has none."], "caution": "Some of these results are doubtful; see the notes after them.", "structure": {"cell": {"a": 7.249, "c": 9.93}, "sites": [["Cs", "4b", 0, 0.5, 0], ["Mn", "2a", 0, 0, 0.2176], ["Cl", "2a", 0, 0, 0.9787], ["Cl", "8c", 0.2219, 0.2219, 0.254]], "relaxed_in": "r²SCAN+U+rVV10 (U = 1.7 eV on Mn)", "starting_structure": "a calculated one from the Alexandria database"}, "values": {"electron_mass_mₑ": 3.7, "electron_masses_by_direction_mₑ": {"in the ab plane": 2.5, "along c": "over 50"}, "electron_density_of_states_mass_mₑ": 4.0, "effective_density_of_conduction_states_at_300_K_per_cm3": 2e+20, "conduction_bottom_at": "zone-boundary point k = (0.5, 0.5, 0.5)", "distance_to_the_next_conduction_band_of_its_spin_eV": 4.15, "distance_to_the_conduction_bottom_of_the_other_spin_eV": 2.45, "hole_mass_mₑ": 2.1, "hole_masses_by_direction_mₑ": {"in the ab plane": 3.0, "along c": 1.3}, "hole_density_of_states_mass_mₑ": 1.3, "effective_density_of_valence_states_at_300_K_per_cm3": 3.8e+19, "valence_top_at": "Γ", "distance_to_the_next_valence_band_of_its_spin_eV": 0.53, "distance_to_the_valence_top_of_the_other_spin_eV": 0.64}, "ground_state": {"method": "r²SCAN+U+rVV10", "program": "dft", "energy_above_hull_meV_per_atom": 25, "magnetic_order": "ferromagnetic"}, "notes_on_the_results": {"notes": ["Electrons, whose edge lies at the zone-boundary point k = (0.5, 0.5, 0.5): 2.45 mₑ in the ab plane and 230 along c, with a harmonic mean of 3.66. Their density-of-states mass, that of one band with both spins which would hold as many carriers as all their valleys do, is 4.02 mₑ. At the edge's own wavevector, the next band of its spin lies 5.12 eV higher. Among the states within 0.1 eV of the edge, that vertical distance falls to about 4.15 eV. The other spin's edge lies about 2.45 eV higher.", "The gap of these bands, 0.92 eV, is well under HSE06's, 1.98, but HSE06 can overstate the gaps of such compounds, so either may be the nearer.", "The remaining notes are on the crystal's structure and ground state.", "Another structure of this formula, one from our own calculations in space group P4/mmm, lies 22 meV per atom below the crystal."], "on_the_method": {"known_error": "We have no test on magnets or on bands as narrow as its electrons', whose masses depend strongly on the functional and the U, and whose real carriers often hop as small polarons."}}, "run_times": {"this_property": ["r²SCAN+U+rVV10 single point with band energies, 5 runs (8 atoms, 256 k-points, spin-polarised): from 18 s (bands at 27 k-points) to 66 s (bands at 320 k-points) on 16 vCPUs (Intel Xeon), summing to 3.6 min.", "BoltzTraP2, band interpolation and Boltzmann transport (8 atoms, 2 bands, 208 irreducible k-points): 3 s on 4 vCPUs (Intel Xeon).", "Together these used 58 vCPU-minutes."]}}